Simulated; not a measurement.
{"material": "amorphous Si₁O₁.₂₂N₀.₅₂ on Si", "family": "amorphous insulators on silicon, germanium and other cubic channels", "design": {"channel": "Si", "host": "Si", "guest": "Si", "share": 0.2, "nitrogen": 0.3}, "what": "band alignment of amorphous Si₁O₁.₂₂N₀.₅₂ and Si(001), as the mean of 10 stacks", "method": "A stack is periodic, with two abrupt interfaces on Si(001), and has no native oxide, interlayer, hydrogen or fixed charge. The insulator has just enough extra anions to take the electrons of the faces' cut bonds. The insulator was melted and quenched between the faces by the learned potential PET-MAD, with every mass set to 25 u, under restraints that keep the channel whole, its back bonds free of anions, the anions apart and the film unpolarised. Then r²SCAN relaxed it for up to about eight steps at one k-point, with the channel's inner planes held, and lined up the two sides by the potentials at their atoms. The insulator's edges are medians over 6 cells of the glass alone, which PET-MAD quenched and r²SCAN relaxed. They are from PBE0 with 1/ε∞ of exact exchange, in one snapshot of PET-MAD's zero-point and 300 K vibrations. The channel's edges are HSE06's at r²SCAN's lattice, with the valence edge raised as spin–orbit coupling raises r²SCAN's. The code is our DFT code, but for the channel's lattice and spin–orbit shift and the glass's ε∞, which are VASP's. The optical permittivity is from r²SCAN in VASP.", "check_against_measurements": {"summary": "This method failed its check, against internal photoemission from one group on 12 channels and photoemission from seven groups on silicon. Between channels, a change in the insulator's conduction edge over the channel's valence edge was 0.68 eV off (root mean square), where 0.5 was allowed and predicting no change gives 0.70. A change of insulator was 0.69 eV off for electrons, against 0.64, and 0.87 for holes, against 0.92. Without silica, both were about twice as far off as predicting no change. Against internal photoemission, the conduction edges of insulators other than silica lay 0.5 eV too low on silicon, on average, and 0.5 eV too high on germanium. Barriers for holes were 0.7 eV too high on average, and Al₂O₃'s and HfO₂'s on silicon 0.9 to 2.3 eV too high. Nine of the alloy channels weren't compared, SiGe among them. The channel's gap, which the barrier for electrons subtracts, is unchecked, as are the density, the permittivity and the bonds.", "properties": {}}, "caveats": ["The potential feels no long-range field, and it sets where the ions near the interface end up, and so the interface's dipole. Melting eight pairs again in r²SCAN moved their mean barriers by up to 0.7 eV, and the standard errors leave that out.", "A stack has a gap if r²SCAN gives it over 0.3 eV at its one k-point. The others are averaged in, and the mean is unsound if they are the majority.", "By our own rule, a cell is partly crystallised if its cations' strongest Bragg peak is over half a perfect crystal's. Glassy ones have 0.15 to 0.4 of it, and some lie between.", "The hybrid's gaps of these glasses can miss those of real films by about 2 eV either way. Silica's is 9.9 eV against a measured 8.9 (Afanas'ev and Stesmans, 2000)."], "against_photoemission": "This very pair wasn't compared. In the check's SiO₂ on Si, the insulator's conduction edge over the channel's valence edge is 0.11 eV below the median of 3 series of measurements (whose values span 0.2 eV), and the barrier for holes is 1.13 eV above the median of 5 series of measurements (whose values span 0.5 eV). Nitrogen moves the valence edge, and this design may miss by another amount.", "percent_of_stacks_with_a_gap": 60.0, "channel_gap_ev": 1.117, "values": {"electron_barrier_ev": 2.329, "hole_barrier_ev": 3.129, "insulator_gap_ev": 6.575, "density_g_cm3": 2.412, "optical_permittivity": 2.592}, "standard_errors_of_sampling": {"electron_barrier_ev": 0.269, "hole_barrier_ev": 0.289, "insulator_gap_ev": 0.314, "density_g_cm3": 0.021, "optical_permittivity": 0.024}, "standard_deviation_between_stacks_ev": 0.711, "with_the_glass_edges_from": {"r2scan": {"electron_barrier_ev": 1.297, "hole_barrier_ev": 1.285}, "hse06": {"electron_barrier_ev": 1.571, "hole_barrier_ev": 1.945}, "dielectric_dependent_pbe0_at_rest": {"electron_barrier_ev": 2.393, "hole_barrier_ev": 3.113}}, "partly_crystallised_but_counted_with_the_rest": {"stacks": "0 of 10", "cells_of_the_glass": "0 of 6"}, "definitions": "The barrier for holes is the channel's valence edge less the insulator's, and that for electrons is the insulator's conduction edge less the channel's. By our own rule, the glass's valence edge passes over one filled level for every 20 anions, which in oxides usually puts it 0.2 to 0.7 eV under the highest, and with nitrogen can put it further. Its conduction edge passes over up to as many empty levels that are spread over fewer than ten atoms.", "run_times": ["r²SCAN and HSE06 on the channel's crystal in our DFT code (8 atoms): 26 s on 16 vCPUs (Intel Xeon).", "melt, quench and vibrations of the glass with PET-MAD, 6 runs (118 atoms): 2,823 to 2,901 s each on 4 vCPUs (AMD EPYC).", "r²SCAN relaxation of the glass in our DFT code, 6 runs (118 atoms): 81 to 374 s each on 16 vCPUs (AMD EPYC, Intel Xeon).", "levels of the glass in our DFT code, once with HSE06 and twice with dielectric-dependent PBE0, 6 runs (118 atoms): 159 to 203 s each on 16 vCPUs (AMD EPYC).", "melt and quench of the insulator on the channel with PET-MAD, 10 runs (239 atoms): 878 to 1,660 s each on 16 vCPUs (AMD EPYC).", "r²SCAN relaxation of the stack in our DFT code, 10 runs (239 atoms): 88 to 274 s each on 16 vCPUs (AMD EPYC, Intel Xeon)."]}